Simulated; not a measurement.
{"formula": "Y3Mn4Ge4", "space_group": "Immm", "property": "magnetic ground state among collinear orders", "method": {"name": "r²SCAN", "program": "dft", "known_error": "On metals of V to Ni other than oxides and halides in our tests, it told rightly whether a magnet has a net moment or is an antiferromagnet in 82 of 96, made strong magnets' net moments 14% too large on average, and gave moments to 13 of 22 that have no magnetic order. Its competing phases and elements may have used any of our builds. Put on one zero, their energies agreed within 0.13 meV per atom in nine of ten, but about one magnetic run in fifty ended in another state."}, "notes": ["The moments are spins alone, and a site's is that within a sphere whose radius is about 0.4 of its atom's shortest bond.", "A label such as Y2 counts that element's sites, in the structure's order.", "Plain r²SCAN's moments in the antiferromagnetic metals that we tested were about right where the measured ones are large, but 1 to 2 μB too high where those are about 2 μB or less. Plain r²SCAN also gives moments, small or large, to many metals that have no magnetic order.", "r²SCAN's large moments on Mn made several metals' volumes over 5% too large in our tests."], "caution": "Some of these results are doubtful; see the notes after them.", "values": {"magnetic_order": "antiferromagnetic", "kind_of_order_is_decided_in_this_method": true, "net_moment_μB_per_formula_unit": 0.0, "site_moments_μB": {"Y2": [0.05, -0.05], "Mn": [3.68, -3.68]}, "list_of_orders": [{"order": "spins opposed in none of the Mn–Mn pairs at 2.75 Å, all at 3.12 Å, none at 4.45 Å and none at 4.87 Å", "energy_meV_per_magnetic_atom": -145}, {"order": "the ground state's order (spins opposed in none of the Mn–Mn pairs at 2.75 Å, all at 3.12 Å, none at 4.45 Å and all at 4.87 Å)", "energy_meV_per_magnetic_atom": -143}, {"order": "spins opposed in none of the Mn–Mn pairs at 2.75 Å, half at 3.12 Å, none at 4.45 Å and all at 4.87 Å", "energy_meV_per_magnetic_atom": -74}, {"order": "spins opposed in none of the Mn–Mn pairs at 2.75 Å, half at 3.12 Å, all at 4.45 Å and all at 4.87 Å", "energy_meV_per_magnetic_atom": -67}, {"order": "spins opposed in all of the Mn–Mn pairs at 2.75 Å, none at 3.12 Å, all at 4.45 Å and none at 4.87 Å", "energy_meV_per_magnetic_atom": -61}, {"order": "parallel spins", "energy_meV_per_magnetic_atom": 0}]}, "structure": {"cell": {"a": 4.21, "b": 7.116, "c": 13.907}, "sites": [["Y", "2a", 0, 0, 0], ["Y", "4j", 0.5, 0, 0.3767], ["Mn", "8l", 0, 0.3093, 0.3254], ["Ge", "4h", 0, 0.1908, 0.5], ["Ge", "4i", 0, 0, 0.2196]], "relaxed_in": "r²SCAN", "starting_structure": "a calculated one from the Alexandria database"}, "ground_state": {"method": "r²SCAN", "program": "dft", "energy_above_hull_meV_per_atom": 0}, "notes_on_the_results": {"notes": ["By their coarse meshes of k-points, the list's energies can be several meV off.", "Spins are parallel out to 2.71 Å, and opposed in all of the Mn–Mn pairs at 3.09 Å and in none at 4.21 Å. The spins form alternating (001) layers, 2.1 to 4.9 Å apart.", "This is the lowest state found from 17 collinear starts. The list's distances and energies, per Mn, are from rougher runs with fewer k-points, on the structure relaxed from parallel spins. With the two compared states relaxed and with the full k-points, this state lies 155 meV per Mn below parallel spins. The order that is lowest in the list ends 0.3 meV per Mn above this one. The list leaves out further states, from −63 up."]}}